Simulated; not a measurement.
{"subject": "A step of wet etching: the Si–N bond of SiF₃–NHSiF₃, attacked in water by F⁻, with 3 further water molecules", "context": "The cluster is a free molecule that stands for one site of silicon nitride, with no lattice to hold it. The etchant is met in ammonium fluoride and buffered HF. Clusters and etchants are crossed systematically, so this needn't be a workable etch, and one step's rate isn't a film's etch rate.", "cluster_smiles": "F[Si](F)(F)[NH:2][Si:1](F)(F)F", "etchant_smiles": "[F-:3]", "numbered_atoms": "1 is the centre, 2 leaves it, and 3 or an atom like it attacks. Protons on N, O, S and halogens are free to move, so the names are of the starting forms.", "total_charge": -1, "method": {"search": "A learned potential (OrbMol-v2), with a correction for the solvent that we fitted to DFT, searched at random for the complexes, intermediates and saddles, with protons passing directly or by way of the other molecules. It kept only paths on which the named etchant breaks the named bond, though a water may bind the centre too, and which leave the cluster's other bonds whole. So an attack by another of the molecules, on another bond or on a capping group may be faster. Most of that search ran on a quicker network that we taught to copy the potential, which then refined the lowest. All structures are closed shells, so no path by way of radicals, or of the solid's own electrons and holes, was searched.", "structures_and_vibrations": "B3LYP-D4 in PySCF, in a C-PCM continuum of water with SMD's radii (but at least 2 Å for metals), then converged the lowest candidates, followed each saddle downhill to both its ends by relaxations in short steps, and gave the vibrations, by differences of its forces. Its basis is def2-SVP on H to F, and def2-TZVP on heavier atoms without the main groups' f functions, with diffuse functions on N, chalcogens and halogens. Every structure, vibration and energy here is from DFT or beyond. ", "energies": "Final energies are single points by PySCF, in the def2-TZVPD basis with density fitting, in SMD's continuum of water at 25 °C, with SMD18's radii for Br and I and at least 2 Å for each metal. Elements past Kr have def2's scalar-relativistic core potentials, and there is no other relativity, no spin–orbit coupling and no counterpoise correction. The second continuum is C-PCM, with 1.2 times the van der Waals radii (1.32 Å for H, and at least 2.4 Å for metals) and no surface tensions. The values in a vacuum are on the same structures. There most ions with two or more negative charges don't bind their last electrons, which only the basis holds in. CCSD(T) is a composite estimate of its basis limit in a vacuum, with ωB97M-V's solvation energy added: Hartree–Fock in quadruple zeta, MP2's correlation extrapolated from triple and quadruple zeta (both by PySCF), and Psi4's DLPNO-CCSD(T) less its local MP2 in triple zeta, with its normal cut-offs, but for a tight one on pairs and looser ones on triples. The bases are jun-cc-pV(n+d)Z for H, B to F and Al to Cl, cc-pwCVnZ for the d block, and aug-cc-pwCVnZ less its highest diffuse shell for the heavier p block, with core potentials from Cu on. The d block's outer cores and the heavier p block's d shells are correlated, and other cores are frozen. On 14 small reactions of ours, the local approximation was 0.014 eV (0.6% of their mean size) from canonical CCSD(T) on average, and at most 0.04 eV (3%), and bound every complex a little too weakly.", "charges_and_bond_orders": "Charges, Wiberg's bond orders (both in intrinsic atomic orbitals) and frontier levels are ωB97M-V's in SMD. Atoms are numbered by their lines in that point's own structure, and angles are in degrees.", "free_energies": "A free energy adds to each method's energy the zero-point and thermal terms of a rigid rotor and harmonic oscillator, with Grimme's free-rotor entropy for soft modes, at 1 mol/L. Each state is the lowest arrangement that was found for it, with no symmetry number or entropy of conformers, so values are for one bond. Changes of conformer and of hydrogen bonds, the moves of protons away from an intermediate's centre or within the reactants' and products' complexes, and a metal's uptake of water are all taken to be fast.", "barriers_and_rates": "The barrier is the largest rise in free energy along the path, from the separate reactants, their complex, or any intermediate that is reached before that rise's top. B3LYP-D4, with estimated thermal terms, judges which minima off the path are so reached. But where such a minimum seemed deep enough to raise the barrier, and its way in lay within about 30 kJ/mol of that top, ωB97M-V at 25 °C settles it for all methods. Every method's barrier is along the path that is lowest by ωB97M-V, which needn't be its own lowest. Rates are Eyring's, with no tunnelling or recrossing. The continuum is that of pure water at 25 °C at every temperature, which is a rough stand-in for a hot or concentrated bath, and its own entropy is counted in the energy. Bringing molecules together costs a gas's entropy here, so a barrier from the separate reactants probably grows too fast with temperature, by roughly 15 kJ/mol in 100 K, and these rates give no reliable activation energy."}, "known_errors": "These calculations missed their check against measurements, in every method. On 31 measured rates of molecules in water, ωB97M-V's barriers are 13 kJ/mol (17%) off on average, which is over a hundredfold in rate. It orders 49 of 53 clearly different pairs of molecules' rates rightly, but its differences are about as far off as the measured ones are large. Against 19 etch rates of Si, Ge and their compounds, each taken as one site's barrier, it's 27 kJ/mol (30%) off, and orders only 16 of 21 clear pairs rightly, so it doesn't predict selectivities. Its 22 activation energies are 30 kJ/mol (51%) too low on average. No molecule tested an oxidation, fluoride's attack on Si, or any bond of Si or Ge but Si–O, and nothing tested HfO₂, ZrO₂, a low-k film or any III–V compound but AlN. For Si–N bonds, ωB97M-V's barriers are 38 kJ/mol (40%) too low on average against six etch rates of silicon nitride, and they wrongly make it faster than silica in dilute HF. In our own tests, three new searches in place of the one, with an earlier and less thorough way of following them up, moved 102 barriers by 4 kJ/mol (6%) on average, 13 of them by over 10, and by at most 26. Converging and vibrating the structures again in a triple-zeta basis on every atom moved 21 smaller cases' barriers by 1.2 kJ/mol (1.4%) on average, and by at most 4. The forces leave out the grid's response. Adding it, on a finer grid, moved 34 structures' free energies by 0.3 kJ/mol on average (0.4% of a typical barrier), and by at most 3.", "separate_reactants": {"about": "The zero of every level is the cluster alone at 1 mol/L, and the etchant together with its waters at 1 mol/L, each in the continuum.", "cluster": {"centre": "Si6", "centre's_charge": 2.12, "centre's_neighbours": [{"atoms": "Si6–N5", "group": "NH(Si), which leaves", "length_ang": 1.685, "bond_order": 0.79, "charge": -1.25, "hydrogen_bonds_accepted": 0}, {"atoms": "Si6–F7", "group": "F", "length_ang": 1.586, "bond_order": 0.67, "charge": -0.56, "hydrogen_bonds_accepted": 0, "angle_from_the_leaving_atom": 114}, {"atoms": "Si6–F8", "group": "F", "length_ang": 1.584, "bond_order": 0.66, "charge": -0.56, "hydrogen_bonds_accepted": 0, "angle_from_the_leaving_atom": 110}, {"atoms": "Si6–F9", "group": "F", "length_ang": 1.583, "bond_order": 0.67, "charge": -0.56, "hydrogen_bonds_accepted": 0, "angle_from_the_leaving_atom": 111}], "highest_filled_eV": -11.857, "lowest_empty_eV": 0.512, "imaginary_modes_counted_as_real_per_cm": ["30i"]}, "etchant_with_its_waters": {"molecules": "F⁻ + 3 H₂O", "highest_filled_eV": -11.043, "imaginary_modes_counted_as_real_per_cm": ["44i"]}}, "mechanism": "associative: the centre takes a new group, and the bond breaks afterwards", "lowest_path_found": [{"point": "saddle 1", "what": "Between the two ends of its descents, Si6–F10 forms.", "unstable_mode_per_cm": "55i", "that_mode_mostly_changes": ["Si6–F10"], "free_energy_at_25_C_kJ_per_mol": {"ωB97M-V": 16.7, "PBE0-D3(BJ)": 19.3, "r²SCAN-D4": 13.2, "LC-ωPBE-D3(BJ)": 20.1, "ωB97M-V in C-PCM": 20.0}, "energy_without_thermal_terms_by_ωB97M-V_kJ_per_mol": -40.3, "centre": "Si6", "centre's_charge": 2.09, "centre's_neighbours": [{"atoms": "Si6–N5", "group": "NH(Si), which leaves", "length_ang": 1.679, "bond_order": 0.79, "charge": -1.26, "hydrogen_bonds_accepted": 0}, {"atoms": "Si6–F7", "group": "F", "length_ang": 1.586, "bond_order": 0.66, "charge": -0.56, "hydrogen_bonds_accepted": 0, "angle_from_the_leaving_atom": 115}, {"atoms": "Si6–F8", "group": "F", "length_ang": 1.594, "bond_order": 0.65, "charge": -0.57, "hydrogen_bonds_accepted": 0, "angle_from_the_leaving_atom": 108}, {"atoms": "Si6–F9", "group": "F", "length_ang": 1.586, "bond_order": 0.66, "charge": -0.56, "hydrogen_bonds_accepted": 0, "angle_from_the_leaving_atom": 115}, {"atoms": "Si6–F10", "group": "F", "length_ang": 2.894, "bond_order": 0.05, "charge": -0.68, "hydrogen_bonds_accepted": 4, "angle_from_the_leaving_atom": 65}], "other_imaginary_modes_counted_as_real_per_cm": ["38i"]}, {"point": "intermediate 1", "what": "an adduct", "molecules": "Si₂HNF₇⁻ + 3 H₂O", "free_energy_at_25_C_kJ_per_mol": {"ωB97M-V": -54.6, "PBE0-D3(BJ)": -47.4, "r²SCAN-D4": -53.7, "LC-ωPBE-D3(BJ)": -48.1, "ωB97M-V in C-PCM": -56.9}, "energy_without_thermal_terms_by_ωB97M-V_kJ_per_mol": -128.8, "centre": "Si6", "centre's_charge": 2.02, "centre's_neighbours": [{"atoms": "Si6–N5", "group": "NH(Si), which leaves", "length_ang": 1.733, "bond_order": 0.71, "charge": -1.23, "hydrogen_bonds_accepted": 0}, {"atoms": "Si6–F7", "group": "F", "length_ang": 1.703, "bond_order": 0.49, "charge": -0.63, "hydrogen_bonds_accepted": 0, "angle_from_the_leaving_atom": 89}, {"atoms": "Si6–F8", "group": "F", "length_ang": 1.641, "bond_order": 0.58, "charge": -0.59, "hydrogen_bonds_accepted": 1, "angle_from_the_leaving_atom": 122}, {"atoms": "Si6–F9", "group": "F", "length_ang": 1.63, "bond_order": 0.61, "charge": -0.6, "hydrogen_bonds_accepted": 0, "angle_from_the_leaving_atom": 124}, {"atoms": "Si6–F10", "group": "F", "length_ang": 1.703, "bond_order": 0.5, "charge": -0.62, "hydrogen_bonds_accepted": 1, "angle_from_the_leaving_atom": 91}]}, {"point": "saddle 2", "what": "Between the two ends of its descents, Si6–O11 forms.", "unstable_mode_per_cm": "81i", "that_mode_mostly_changes": ["Si6–O11"], "free_energy_at_25_C_kJ_per_mol": {"ωB97M-V": -33.4, "PBE0-D3(BJ)": -20.9, "r²SCAN-D4": -31.4, "LC-ωPBE-D3(BJ)": -23.3, "ωB97M-V in C-PCM": -37.1}, "energy_without_thermal_terms_by_ωB97M-V_kJ_per_mol": -109.5, "centre": "Si6", "centre's_charge": 2.0, "centre's_neighbours": [{"atoms": "Si6–N5", "group": "NH(Si), which leaves", "length_ang": 1.759, "bond_order": 0.67, "charge": -1.22, "hydrogen_bonds_accepted": 0}, {"atoms": "Si6–F7", "group": "F", "length_ang": 1.698, "bond_order": 0.5, "charge": -0.62, "hydrogen_bonds_accepted": 0, "angle_from_the_leaving_atom": 88}, {"atoms": "Si6–F8", "group": "F", "length_ang": 1.639, "bond_order": 0.58, "charge": -0.61, "hydrogen_bonds_accepted": 0, "angle_from_the_leaving_atom": 108}, {"atoms": "Si6–F9", "group": "F", "length_ang": 1.652, "bond_order": 0.58, "charge": -0.61, "hydrogen_bonds_accepted": 0, "angle_from_the_leaving_atom": 151}, {"atoms": "Si6–F10", "group": "F", "length_ang": 1.699, "bond_order": 0.5, "charge": -0.61, "hydrogen_bonds_accepted": 1, "angle_from_the_leaving_atom": 90}, {"atoms": "Si6–O11", "group": "OH₂", "length_ang": 2.764, "bond_order": 0.09, "charge": -0.8, "hydrogen_bonds_accepted": 0, "angle_from_the_leaving_atom": 79}]}, {"point": "intermediate 2", "what": "an adduct", "molecules": "Si₂H₃NOF₇⁻ + 2 H₂O", "free_energy_at_25_C_kJ_per_mol": {"ωB97M-V": -40.9, "PBE0-D3(BJ)": -28.2, "r²SCAN-D4": -39.8, "LC-ωPBE-D3(BJ)": -33.5, "ωB97M-V in C-PCM": -45.1}, "energy_without_thermal_terms_by_ωB97M-V_kJ_per_mol": -124.2, "centre": "Si6", "centre's_charge": 1.96, "centre's_neighbours": [{"atoms": "Si6–N5", "group": "NH(Si), which leaves", "length_ang": 1.804, "bond_order": 0.59, "charge": -1.23, "hydrogen_bonds_accepted": 0}, {"atoms": "Si6–F7", "group": "F", "length_ang": 1.705, "bond_order": 0.48, "charge": -0.64, "hydrogen_bonds_accepted": 0, "angle_from_the_leaving_atom": 88}, {"atoms": "Si6–F8", "group": "F", "length_ang": 1.684, "bond_order": 0.53, "charge": -0.64, "hydrogen_bonds_accepted": 0, "angle_from_the_leaving_atom": 97}, {"atoms": "Si6–F9", "group": "F", "length_ang": 1.692, "bond_order": 0.53, "charge": -0.64, "hydrogen_bonds_accepted": 0, "angle_from_the_leaving_atom": 171}, {"atoms": "Si6–F10", "group": "F", "length_ang": 1.716, "bond_order": 0.48, "charge": -0.62, "hydrogen_bonds_accepted": 1, "angle_from_the_leaving_atom": 91}, {"atoms": "Si6–O11", "group": "OH₂", "length_ang": 1.963, "bond_order": 0.35, "charge": -0.7, "hydrogen_bonds_accepted": 0, "angle_from_the_leaving_atom": 88}]}, {"point": "saddle 3", "what": "Between the two ends of its descents, H15 moves from O11 to N5, H17 moves from O12 to O11 and H20 moves from O13 to O12.", "unstable_mode_per_cm": "545i", "that_mode_mostly_changes": ["O12–H17", "O11–H17"], "free_energy_at_25_C_kJ_per_mol": {"ωB97M-V": 2.4, "PBE0-D3(BJ)": 5.3, "r²SCAN-D4": -12.1, "LC-ωPBE-D3(BJ)": 4.5, "ωB97M-V in C-PCM": 0.7}, "energy_without_thermal_terms_by_ωB97M-V_kJ_per_mol": -75.4, "centre": "Si6", "centre's_charge": 1.94, "centre's_neighbours": [{"atoms": "Si6–N5", "group": "NH(Si), which leaves", "length_ang": 1.91, "bond_order": 0.48, "charge": -1.18, "hydrogen_bonds_accepted": 1}, {"atoms": "Si6–F7", "group": "F", "length_ang": 1.704, "bond_order": 0.49, "charge": -0.66, "hydrogen_bonds_accepted": 0, "angle_from_the_leaving_atom": 90}, {"atoms": "Si6–F8", "group": "F", "length_ang": 1.709, "bond_order": 0.51, "charge": -0.66, "hydrogen_bonds_accepted": 0, "angle_from_the_leaving_atom": 175}, {"atoms": "Si6–F9", "group": "F", "length_ang": 1.736, "bond_order": 0.47, "charge": -0.63, "hydrogen_bonds_accepted": 0, "angle_from_the_leaving_atom": 86}, {"atoms": "Si6–F10", "group": "F", "length_ang": 1.717, "bond_order": 0.49, "charge": -0.66, "hydrogen_bonds_accepted": 0, "angle_from_the_leaving_atom": 90}, {"atoms": "Si6–O13", "group": "OH", "length_ang": 1.769, "bond_order": 0.54, "charge": -0.88, "hydrogen_bonds_accepted": 1, "angle_from_the_leaving_atom": 92}], "other_changing_bonds": [{"atoms": "N5–H15", "length_ang": 1.602, "bond_order": 0.2}, {"atoms": "O11–H15", "length_ang": 1.049, "bond_order": 0.63}, {"atoms": "O11–H17", "length_ang": 1.163, "bond_order": 0.47}, {"atoms": "O12–H17", "length_ang": 1.261, "bond_order": 0.37}, {"atoms": "O12–H20", "length_ang": 1.039, "bond_order": 0.63}, {"atoms": "O13–H20", "length_ang": 1.493, "bond_order": 0.21}]}, {"point": "intermediate 3", "what": "an adduct", "molecules": "Si₂H₃NOF₇⁻ + 2 H₂O", "free_energy_at_25_C_kJ_per_mol": {"ωB97M-V": -51.1, "PBE0-D3(BJ)": -39.4, "r²SCAN-D4": -53.0, "LC-ωPBE-D3(BJ)": -43.4, "ωB97M-V in C-PCM": -57.9}, "energy_without_thermal_terms_by_ωB97M-V_kJ_per_mol": -134.7, "centre": "Si6", "centre's_charge": 1.97, "centre's_neighbours": [{"atoms": "Si6–N5", "group": "NH₂(Si), which leaves", "length_ang": 2.066, "bond_order": 0.34, "charge": -1.0, "hydrogen_bonds_accepted": 0}, {"atoms": "Si6–F7", "group": "F", "length_ang": 1.678, "bond_order": 0.54, "charge": -0.64, "hydrogen_bonds_accepted": 0, "angle_from_the_leaving_atom": 174}, {"atoms": "Si6–F8", "group": "F", "length_ang": 1.724, "bond_order": 0.48, "charge": -0.62, "hydrogen_bonds_accepted": 0, "angle_from_the_leaving_atom": 83}, {"atoms": "Si6–F9", "group": "F", "length_ang": 1.7, "bond_order": 0.5, "charge": -0.65, "hydrogen_bonds_accepted": 0, "angle_from_the_leaving_atom": 86}, {"atoms": "Si6–F10", "group": "F", "length_ang": 1.685, "bond_order": 0.51, "charge": -0.65, "hydrogen_bonds_accepted": 0, "angle_from_the_leaving_atom": 87}, {"atoms": "Si6–O13", "group": "OH", "length_ang": 1.73, "bond_order": 0.59, "charge": -0.9, "hydrogen_bonds_accepted": 1, "angle_from_the_leaving_atom": 89}]}, {"point": "saddle 4", "what": "Between the two ends of its descents, Si6–N5 breaks.", "unstable_mode_per_cm": "52i", "that_mode_mostly_changes": ["N5–Si6"], "free_energy_at_25_C_kJ_per_mol": {"ωB97M-V": -49.9, "PBE0-D3(BJ)": -39.3, "r²SCAN-D4": -50.7, "LC-ωPBE-D3(BJ)": -40.9, "ωB97M-V in C-PCM": -58.6}, "energy_without_thermal_terms_by_ωB97M-V_kJ_per_mol": -123.5, "centre": "Si6", "centre's_charge": 2.03, "centre's_neighbours": [{"atoms": "Si6–N5", "group": "NH₂(Si), which leaves", "length_ang": 2.885, "bond_order": 0.07, "charge": -1.06, "hydrogen_bonds_accepted": 0}, {"atoms": "Si6–F7", "group": "F", "length_ang": 1.687, "bond_order": 0.53, "charge": -0.63, "hydrogen_bonds_accepted": 0, "angle_from_the_leaving_atom": 82}, {"atoms": "Si6–F8", "group": "F", "length_ang": 1.637, "bond_order": 0.58, "charge": -0.61, "hydrogen_bonds_accepted": 0, "angle_from_the_leaving_atom": 174}, {"atoms": "Si6–F9", "group": "F", "length_ang": 1.664, "bond_order": 0.56, "charge": -0.62, "hydrogen_bonds_accepted": 0, "angle_from_the_leaving_atom": 73}, {"atoms": "Si6–F10", "group": "F", "length_ang": 1.673, "bond_order": 0.54, "charge": -0.64, "hydrogen_bonds_accepted": 0, "angle_from_the_leaving_atom": 83}, {"atoms": "Si6–O11", "group": "OH", "length_ang": 1.694, "bond_order": 0.65, "charge": -0.88, "hydrogen_bonds_accepted": 1, "angle_from_the_leaving_atom": 81}]}, {"point": "the products' complex", "molecules": "SiHOF₄⁻ + SiH₂NF₃ + 2 H₂O", "free_energy_at_25_C_kJ_per_mol": {"ωB97M-V": -71.5, "PBE0-D3(BJ)": -58.5, "r²SCAN-D4": -72.5, "LC-ωPBE-D3(BJ)": -60.0, "ωB97M-V in C-PCM": -80.0}, "energy_without_thermal_terms_by_ωB97M-V_kJ_per_mol": -144.7, "centre": "Si6", "centre's_charge": 2.04, "centre's_neighbours": [{"atoms": "Si6–N5", "group": "NH₂(Si), which leaves", "length_ang": 3.672, "bond_order": 0, "charge": -1.07, "hydrogen_bonds_accepted": 0}, {"atoms": "Si6–F7", "group": "F", "length_ang": 1.699, "bond_order": 0.5, "charge": -0.63, "hydrogen_bonds_accepted": 1}, {"atoms": "Si6–F8", "group": "F", "length_ang": 1.636, "bond_order": 0.59, "charge": -0.6, "hydrogen_bonds_accepted": 0}, {"atoms": "Si6–F9", "group": "F", "length_ang": 1.637, "bond_order": 0.59, "charge": -0.61, "hydrogen_bonds_accepted": 0}, {"atoms": "Si6–F10", "group": "F", "length_ang": 1.716, "bond_order": 0.49, "charge": -0.62, "hydrogen_bonds_accepted": 1}, {"atoms": "Si6–O11", "group": "OH", "length_ang": 1.647, "bond_order": 0.73, "charge": -0.91, "hydrogen_bonds_accepted": 0}]}], "barrier": {"at_25_C_kJ_per_mol": {"ωB97M-V": 57.0, "PBE0-D3(BJ)": 52.7, "r²SCAN-D4": 41.6, "LC-ωPBE-D3(BJ)": 52.6, "ωB97M-V in C-PCM": 57.7}, "range_over_the_methods_kJ_per_mol": 16.1, "that_range_as_percent_of_ωB97M-V's_barrier": 28, "by_ωB97M-V_it_runs": "from intermediate 1 to saddle 3", "its_parts_by_ωB97M-V_kJ_per_mol": {"energy_in_a_vacuum": 142.8, "the_continuum": -89.4, "zero_point_energy": -7.4, "thermal_enthalpy": -9.1, "minus_T_times_entropy": 20.1}, "the_same_rise_by_the_structures'_B3LYP-D4_kJ_per_mol": 50.1}, "rates": [{"celsius": 25, "barrier_by_ωB97M-V_kJ_per_mol": 57.0, "log10_of_the_rate_per_second_with_1_mol_per_L_of_etchant": {"ωB97M-V": 2.8, "PBE0-D3(BJ)": 3.6, "r²SCAN-D4": 5.5, "LC-ωPBE-D3(BJ)": 3.6, "ωB97M-V in C-PCM": 2.7}}, {"celsius": 80, "barrier_by_ωB97M-V_kJ_per_mol": 60.1, "log10_of_the_rate_per_second_with_1_mol_per_L_of_etchant": {"ωB97M-V": 4.0, "PBE0-D3(BJ)": 4.6, "r²SCAN-D4": 6.3, "LC-ωPBE-D3(BJ)": 4.6, "ωB97M-V in C-PCM": 3.9}}], "no_reactants'_complex": "By ωB97M-V at 25 °C, the lowest that was found lies above both the separate reactants and a saddle or held point that leads on from it, so it's left out, and the path starts from the separate reactants.", "another_path": {"mechanism": "associative: the centre takes a new group, and the bond breaks afterwards", "points": [{"point": "saddle 5", "what": "Between the two ends of its descents, Si6–O12 forms and H15 moves from O12 to F10.", "unstable_mode_per_cm": "48i", "that_mode_mostly_changes": ["Si6–O12"], "free_energy_at_25_C_kJ_per_mol": {"ωB97M-V": 19.1, "PBE0-D3(BJ)": 21.0, "r²SCAN-D4": 14.1, "LC-ωPBE-D3(BJ)": 24.0, "ωB97M-V in C-PCM": 18.9}, "energy_without_thermal_terms_by_ωB97M-V_kJ_per_mol": -44.1, "centre": "Si6", "centre's_charge": 2.09, "centre's_neighbours": [{"atoms": "Si6–N5", "group": "NH(Si), which leaves", "length_ang": 1.677, "bond_order": 0.81, "charge": -1.27, "hydrogen_bonds_accepted": 0}, {"atoms": "Si6–F7", "group": "F", "length_ang": 1.587, "bond_order": 0.66, "charge": -0.56, "hydrogen_bonds_accepted": 0, "angle_from_the_leaving_atom": 115}, {"atoms": "Si6–F8", "group": "F", "length_ang": 1.595, "bond_order": 0.64, "charge": -0.57, "hydrogen_bonds_accepted": 0, "angle_from_the_leaving_atom": 108}, {"atoms": "Si6–F9", "group": "F", "length_ang": 1.587, "bond_order": 0.66, "charge": -0.56, "hydrogen_bonds_accepted": 0, "angle_from_the_leaving_atom": 115}, {"atoms": "Si6–O12", "group": "OH₂", "length_ang": 3.179, "bond_order": 0.04, "charge": -0.84, "hydrogen_bonds_accepted": 0, "angle_from_the_leaving_atom": 80}]}, {"point": "intermediate 4", "what": "an adduct", "molecules": "Si₂H₂NOF₆⁻ + HF + 2 H₂O", "free_energy_at_25_C_kJ_per_mol": {"ωB97M-V": -37.7, "PBE0-D3(BJ)": -34.1, "r²SCAN-D4": -39.2, "LC-ωPBE-D3(BJ)": -34.0, "ωB97M-V in C-PCM": -48.2}, "energy_without_thermal_terms_by_ωB97M-V_kJ_per_mol": -109.0, "centre": "Si6", "centre's_charge": 1.98, "centre's_neighbours": [{"atoms": "Si6–N5", "group": "NH(Si), which leaves", "length_ang": 1.744, "bond_order": 0.69, "charge": -1.23, "hydrogen_bonds_accepted": 0}, {"atoms": "Si6–F7", "group": "F", "length_ang": 1.639, "bond_order": 0.59, "charge": -0.6, "hydrogen_bonds_accepted": 0, "angle_from_the_leaving_atom": 120}, {"atoms": "Si6–F8", "group": "F", "length_ang": 1.752, "bond_order": 0.44, "charge": -0.61, "hydrogen_bonds_accepted": 1, "angle_from_the_leaving_atom": 87}, {"atoms": "Si6–F9", "group": "F", "length_ang": 1.684, "bond_order": 0.52, "charge": -0.65, "hydrogen_bonds_accepted": 0, "angle_from_the_leaving_atom": 92}, {"atoms": "Si6–O12", "group": "OH", "length_ang": 1.667, "bond_order": 0.69, "charge": -0.85, "hydrogen_bonds_accepted": 1, "angle_from_the_leaving_atom": 124}]}, {"point": "saddle 6", "what": "Between the two ends of its descents, Si6–F10 forms, H14 moves from O12 to O11, H19 moves from O13 to O12 and H20 moves from F10 to O13.", "unstable_mode_per_cm": "231i", "that_mode_mostly_changes": ["O13–H20", "F10–H20", "Si6–F10"], "free_energy_at_25_C_kJ_per_mol": {"ωB97M-V": 10.8, "PBE0-D3(BJ)": 19.4, "r²SCAN-D4": 4.6, "LC-ωPBE-D3(BJ)": 16.2, "ωB97M-V in C-PCM": 7.2}, "energy_without_thermal_terms_by_ωB97M-V_kJ_per_mol": -66.1, "centre": "Si6", "centre's_charge": 1.94, "centre's_neighbours": [{"atoms": "Si6–N5", "group": "NH(Si), which leaves", "length_ang": 1.797, "bond_order": 0.6, "charge": -1.22, "hydrogen_bonds_accepted": 0}, {"atoms": "Si6–F7", "group": "F", "length_ang": 1.707, "bond_order": 0.49, "charge": -0.63, "hydrogen_bonds_accepted": 0, "angle_from_the_leaving_atom": 87}, {"atoms": "Si6–F8", "group": "F", "length_ang": 1.679, "bond_order": 0.53, "charge": -0.64, "hydrogen_bonds_accepted": 0, "angle_from_the_leaving_atom": 99}, {"atoms": "Si6–F9", "group": "F", "length_ang": 1.69, "bond_order": 0.53, "charge": -0.64, "hydrogen_bonds_accepted": 0, "angle_from_the_leaving_atom": 168}, {"atoms": "Si6–F10", "group": "F", "length_ang": 2.136, "bond_order": 0.23, "charge": -0.56, "hydrogen_bonds_accepted": 1, "angle_from_the_leaving_atom": 87}, {"atoms": "Si6–O11", "group": "OH", "length_ang": 1.73, "bond_order": 0.6, "charge": -0.9, "hydrogen_bonds_accepted": 1, "angle_from_the_leaving_atom": 90}], "other_changing_bonds": [{"atoms": "F10–H20", "length_ang": 1.143, "bond_order": 0.4}, {"atoms": "O13–H20", "length_ang": 1.207, "bond_order": 0.42}]}, "intermediate 2", "saddle 3", "intermediate 3", "saddle 4", "the products' complex"], "barrier_at_25_C_kJ_per_mol": {"ωB97M-V": 57.0, "PBE0-D3(BJ)": 53.5, "r²SCAN-D4": 43.8, "LC-ωPBE-D3(BJ)": 52.6, "ωB97M-V in C-PCM": 57.7}}, "net_reaction": {"about": "That bond's reaction with the neutral reagent, between separate molecules in the continuum with no explicit water, each at 1 mol/L but for water, which is pure. Against eight measured equilibria, ωB97M-V's net reactions are 28 kJ/mol (109%) too favourable for the four in which HF replaces a borate's OH, and 6 (47%) off on average for the rest. Against the NBS tables (Wagman et al., J. Phys. Chem. Ref. Data 11, Suppl. 2, 1982), ωB97M-V in SMD hydrates a lone HF 14 kJ/mol (43%) too weakly, and a water 4 kJ/mol (16%) too strongly, which by itself makes the side with HF too high.", "smiles": "F + F[Si](F)(F)N[Si](F)(F)F >> F[Si](F)(F)F + N[Si](F)(F)F", "free_energy_at_25_C_kJ_per_mol": {"ωB97M-V": -63.9, "PBE0-D3(BJ)": -61.0, "r²SCAN-D4": -68.7, "LC-ωPBE-D3(BJ)": -59.6, "CCSD(T)": -65.9, "ωB97M-V in C-PCM": -66.3}, "energy_without_thermal_terms_by_ωB97M-V_kJ_per_mol": -53.8}, "other_saddles_or_held_points": {"about": "These are the structures' own B3LYP-D4 energies, with no thermal terms, above the separate reactants. None is on the paths above.", "list": [{"between": ["intermediate 4", "an adduct"], "is_a_saddle": true, "energy_kJ_per_mol": -88.6, "changing_bonds_ang": ["F–H 1.44", "O–H 1.10", "O–H 1.04", "O–H 1.34"]}, {"between": ["intermediate 2", "an adduct"], "is_a_saddle": true, "energy_kJ_per_mol": -59.5, "changing_bonds_ang": ["O–H 2.23", "O–H 1.42", "O–H 1.08"]}, {"between": ["intermediate 3", "an adduct"], "is_a_saddle": true, "energy_kJ_per_mol": -50.7, "changing_bonds_ang": ["N–H 2.51", "O–H 1.04", "O–H 1.49"]}, {"between": ["intermediate 4", "an adduct"], "is_a_saddle": true, "energy_kJ_per_mol": -49.3, "changing_bonds_ang": ["Si–F 2.15", "F–H 1.10", "O–H 1.25"]}]}, "starts_in_the_search": 9352, "series": ["SiF₃ bound to N, in which what changes is the group that leaves", "SiF₃–NHSiF₃ with each etchant"], "structures_ang": {"the separate cluster": ["F -1.192 -1.942 1.298", "Si -0.971 -1.189 -0.080", "F -2.202 -0.207 -0.252", "F -1.034 -2.305 -1.202", "N 0.475 -0.327 -0.174", "Si 0.822 1.293 0.136", "F 0.845 2.208 -1.158", "F -0.275 1.902 1.103", "F 2.249 1.455 0.803", "H 1.283 -0.887 -0.474"], "saddle 1": ["F -2.416 -0.339 2.564", "Si -0.926 0.186 2.696", "F -1.004 1.638 3.337", "F -0.191 -0.700 3.789", "N -0.168 0.140 1.205", "Si 1.416 0.382 0.702", "F 1.626 1.606 -0.284", "F 2.288 0.711 1.995", "F 2.106 -0.872 0.020", "F -0.466 -0.249 -1.404", "O -0.730 -2.816 -0.853", "O 1.315 -0.147 -3.330", "O -1.660 2.095 -1.566", "H -0.750 -0.063 0.370", "H -0.633 -1.856 -1.078", "H -0.323 -2.899 0.022", "H 2.122 -0.536 -2.962", "H 0.655 -0.194 -2.591", "H -1.205 1.215 -1.522", "H -1.058 2.701 -1.111"], "intermediate 1": ["F 1.009 -1.993 -2.347", "Si 1.223 -1.894 -0.767", "F 0.088 -2.823 -0.142", "F 2.586 -2.672 -0.486", "N 1.198 -0.285 -0.316", "Si 1.362 0.316 1.301", "F 1.533 -1.288 1.845", "F 0.072 0.512 2.294", "F 2.790 0.709 1.983", "F 1.179 1.921 0.760", "O -2.368 -0.862 1.410", "O -0.987 2.594 -0.829", "O -2.316 0.204 -1.158", "H -0.194 2.429 -0.281", "H -1.606 -0.452 1.849", "H -2.335 -0.507 0.492", "H 1.051 0.396 -1.062", "H -0.647 2.977 -1.652", "H -1.807 1.049 -1.092", "H -1.829 -0.333 -1.801"], "saddle 2": ["F -1.244 2.479 -1.079", "Si 0.321 2.209 -0.907", "F 0.852 2.023 -2.407", "F 0.909 3.624 -0.451", "N 0.773 0.894 0.004", "Si 0.412 0.653 1.709", "F -0.383 2.153 1.682", "F 1.703 1.174 2.574", "F -0.608 0.176 2.918", "F 0.951 -0.955 1.596", "O -1.910 -0.279 0.536", "O -1.101 -1.490 -1.840", "O 1.066 -2.633 -0.583", "H -0.298 -1.928 -1.466", "H -1.654 -0.689 -0.323", "H -2.224 -1.017 1.078", "H 1.235 0.136 -0.494", "H 0.915 -3.555 -0.324", "H -0.760 -0.846 -2.479", "H 1.047 -2.126 0.255"], "intermediate 2": ["F -1.106 2.537 -1.327", "Si 0.425 2.233 -0.962", "F 1.155 2.169 -2.391", "F 0.934 3.623 -0.345", "N 0.726 0.863 -0.093", "Si 0.093 0.518 1.561", "F -0.683 2.036 1.528", "F 1.416 1.114 2.416", "F -0.721 0.128 2.993", "F 0.761 -1.062 1.518", "O -1.521 -0.219 0.722", "O -1.233 -1.510 -1.548", "O 1.127 -2.589 -0.706", "H -0.368 -1.961 -1.372", "H -1.412 -0.690 -0.166", "H -2.027 -0.810 1.302", "H 1.335 0.169 -0.521", "H 1.091 -3.533 -0.488", "H -1.056 -0.894 -2.276", "H 1.065 -2.122 0.155"], "saddle 3": ["F -3.222 -0.554 1.235", "Si -2.242 0.660 0.832", "F -2.562 1.727 1.982", "F -2.902 1.241 -0.502", "N -0.686 0.081 0.624", "Si 0.712 1.340 0.300", "F 0.548 1.098 -1.379", "F 1.864 2.570 0.014", "F -0.542 2.539 0.249", "F 0.894 1.579 1.990", "O -0.577 -1.679 -1.348", "O 1.825 -1.905 -1.230", "O 1.950 0.077 0.330", "H -0.425 -0.592 1.350", "H -0.692 -0.962 -0.592", "H -1.023 -2.487 -1.042", "H 0.571 -1.863 -1.364", "H 2.253 -1.678 -2.071", "H 2.292 -0.098 1.216", "H 1.964 -1.096 -0.594"], "intermediate 3": ["F 0.846 -1.965 -2.911", "Si -0.176 -1.834 -1.711", "F -1.603 -2.004 -2.408", "F -0.087 -3.074 -0.732", "N -0.138 -0.314 -0.899", "Si 1.648 0.091 0.059", "F 3.157 0.280 0.768", "F 2.075 -1.468 -0.540", "F 2.153 0.759 -1.420", "F 0.975 -0.643 1.419", "O -2.312 -0.228 0.950", "O -1.161 1.957 2.101", "O 1.000 1.609 0.576", "H -0.307 0.459 -1.554", "H -0.921 -0.265 -0.205", "H -3.127 0.049 0.505", "H -1.998 0.575 1.440", "H -0.895 1.830 3.024", "H 1.193 2.336 -0.032", "H -0.323 1.851 1.569"], "saddle 4": ["F 1.444 -1.778 -2.875", "Si 1.367 -1.509 -1.300", "F 0.132 -2.407 -0.845", "F 2.694 -2.156 -0.708", "N 1.205 0.078 -0.827", "Si 0.563 0.123 1.985", "F 1.210 -1.434 1.921", "F 0.376 0.195 3.610", "F 2.116 0.699 1.824", "F 0.012 1.663 1.634", "O -0.908 -0.472 1.392", "O -1.002 1.602 -2.032", "O -2.727 0.914 -0.028", "H -0.873 2.561 -1.992", "H -0.932 -1.433 1.282", "H -2.088 0.383 0.515", "H 2.049 0.630 -0.676", "H 0.447 0.653 -1.228", "H -1.682 1.406 -1.339", "H -3.403 0.282 -0.314"], "the products' complex": ["F 0.783 -3.700 1.946", "Si 0.299 -2.442 1.072", "F 1.611 -1.533 0.988", "F -0.689 -1.677 2.067", "N -0.331 -3.065 -0.328", "Si -0.032 0.296 -1.778", "F -0.800 -1.081 -2.414", "F -0.980 1.238 -2.723", "F 1.383 -0.223 -2.415", "F 0.775 1.713 -1.243", "O -0.487 -0.138 -0.255", "O -0.049 1.497 1.884", "O -0.138 3.768 0.310", "H -0.636 -2.497 -1.118", "H 0.556 4.432 0.443", "H -0.282 0.489 0.483", "H -0.805 1.425 2.486", "H -0.114 2.398 1.491", "H 0.216 3.162 -0.373", "H -0.284 -4.063 -0.522"], "saddle 5": ["F -1.616 1.612 -1.384", "Si -0.370 2.107 -0.539", "F -0.869 3.299 0.387", "F 0.631 2.791 -1.568", "N 0.292 0.847 0.346", "Si 1.353 0.874 1.644", "F 2.747 0.163 1.382", "F 1.702 2.399 1.957", "F 0.781 0.287 3.003", "F -0.388 -1.473 -0.775", "O 0.609 -0.370 -2.958", "O 0.905 -2.260 1.363", "O -2.946 -1.244 -0.181", "H 0.036 -0.103 -0.047", "H 0.387 -2.086 0.538", "H 0.249 -0.841 -2.166", "H 1.510 -0.122 -2.704", "H -3.257 -2.127 0.063", "H 0.235 -2.383 2.052", "H -1.990 -1.368 -0.414"], "intermediate 4": ["F -0.908 1.347 -3.767", "Si -0.182 1.129 -2.358", "F -1.067 1.962 -1.323", "F 1.179 1.953 -2.485", "N -0.044 -0.508 -2.063", "Si 0.649 -1.220 -0.631", "F 2.256 -1.534 -0.562", "F 1.000 0.416 -0.113", "F 0.341 -2.782 -1.182", "F -1.402 -3.531 1.452", "O 0.643 2.452 1.667", "O -0.214 -1.509 0.767", "O -0.803 0.315 2.636", "H -0.427 -1.142 -2.764", "H 1.442 2.645 2.180", "H -0.908 -2.717 1.148", "H 0.930 1.823 0.975", "H -1.750 0.517 2.601", "H -0.383 -0.775 1.422", "H -0.349 1.159 2.401"], "saddle 6": ["F -1.885 3.144 0.972", "Si -0.980 2.293 -0.042", "F 0.445 3.021 0.045", "F -1.533 2.719 -1.488", "N -1.006 0.650 0.119", "Si -0.451 -0.270 1.559", "F -0.116 1.232 2.297", "F -1.929 -0.446 2.336", "F 0.398 -1.036 2.804", "F 1.538 -0.016 0.825", "O -0.502 -1.741 0.649", "O 0.056 -1.835 -1.955", "O 1.751 0.069 -1.513", "H -0.178 -1.894 -0.984", "H -0.166 -2.501 1.143", "H 0.443 -2.693 -2.185", "H -1.346 0.117 -0.678", "H 2.656 -0.166 -1.776", "H 1.145 -0.690 -1.819", "H 1.661 0.045 -0.310"]}, "run_times": ["search by a learned potential (OrbMol-v2) plus a model of solvation, 2 runs (10 to 20 atoms): 170 to 1,118 s each on 16 vCPUs (AMD EPYC, Intel Xeon).", "convergence of saddles, with the descents to their ends, by B3LYP-D4 in C-PCM water, in PySCF, 11 runs (20 atoms): 255 to 787 s each on 8 vCPUs (AMD EPYC, Intel Xeon).", "relaxation of the lowest candidates by B3LYP-D4 in C-PCM water, in PySCF, 6 runs (20 atoms): 285 to 647 s each on 8 vCPUs (AMD EPYC).", "vibrations by B3LYP-D4 in C-PCM water, in PySCF, 12 runs (20 atoms): 458 to 699 s each on 16 vCPUs (AMD EPYC, Intel Xeon).", "def2-TZVPD single points in PySCF, in four functionals in SMD water, and in ωB97M-V also in C-PCM and a vacuum, 20 runs (2 to 20 atoms): 11 to 951 s each on 4 vCPUs (AMD EPYC, Intel Xeon).", "search by a learned potential (OrbMol-v2) plus a model of solvation, 4 runs (2 to 10 atoms): 11 to 235 s each on 4 vCPUs (AMD EPYC, Intel Xeon).", "relaxation of the lowest candidates by B3LYP-D4 in C-PCM water, in PySCF, 5 runs (2 to 10 atoms): 12 to 251 s each on 4 vCPUs (AMD EPYC, Intel Xeon).", "vibrations by B3LYP-D4 in C-PCM water, in PySCF, 5 runs (2 to 10 atoms): 7 to 211 s each on 4 vCPUs (AMD EPYC, Intel Xeon)."]}